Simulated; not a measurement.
{"formula": "FePtSbO6", "space_group": "P-31c", "property": "magnetic ground state among collinear orders", "method": {"name": "r²SCAN+U (U = 2.5 eV on Fe)", "program": "dft", "known_error": "On oxides and halides with a U in our tests, it told rightly whether a magnet has a net moment or is an antiferromagnet in 158 of 184, missed measured ordered moments by 0.3 μB on average, and gave an order to 10 of 11 that really have none. Its competing phases and elements may have used one too. Put on one zero, their energies agreed within 0.13 meV per atom in nine of ten, but about one magnetic run in fifty ended in another state."}, "notes": ["The moments are spins alone, and a site's is that within a sphere whose radius is about 0.4 of its atom's shortest bond.", "The values with spin–orbit coupling rest on a further run, with no atom moved and the spins started along c. All the others leave it out.", "In our tests on oxides, the gap in r²SCAN with a U missed measured ones by 0.5 eV on average, and was about as often too wide as too narrow."], "caution": "Some of these results are doubtful; see the notes after them.", "structure": {"cell": {"a": 5.134, "c": 8.672}, "sites": [["Fe", "2b", 0, 0, 0], ["Pt", "2c", "1/3", "2/3", 0.25], ["Sb", "2d", "2/3", "1/3", 0.25], ["O", "12i", 0.0025, 0.3404, 0.6277]], "relaxed_in": "r²SCAN+U (U = 2.5 eV on Fe)", "starting_structure": "a calculated one from the Alexandria database"}, "values": {"magnetic_order": "antiferromagnetic", "kind_of_order_is_decided_in_this_method": true, "net_moment_μB_per_formula_unit": 0.0, "site_moments_μB": {"Fe": [4.06, -4.06], "O": [0.07, -0.07]}, "with_spin_orbit": {"sizes_of_spin_moments_μB": {"Fe": 4.05}}, "without_it_on_the_same_k_points": {"sizes_of_spin_moments_μB": {"Fe": 4.06}}, "list_of_orders": [{"order": "the ground state's order (spins opposed in all of the Fe–Fe pairs at 4.34 Å and none at 5.13 Å)", "energy_meV_per_magnetic_atom": -18.0}, {"order": "spins opposed in half of the Fe–Fe pairs at 4.34 Å and 2/3 at 5.13 Å", "energy_meV_per_magnetic_atom": -12.1}, {"order": "spins opposed in none of the Fe–Fe pairs at 4.34 Å and 2/3 at 5.13 Å", "energy_meV_per_magnetic_atom": -10.9}, {"order": "spins opposed in half of the Fe–Fe pairs at 4.34 Å and none at 5.13 Å", "energy_meV_per_magnetic_atom": -9.0}, {"order": "parallel spins", "energy_meV_per_magnetic_atom": 0}]}, "ground_state": {"method": "r²SCAN+U", "program": "dft", "energy_above_hull_meV_per_atom": 64}, "notes_on_the_results": {"notes": ["By their coarse meshes of k-points, the list's energies can be several meV off.", "Spins are opposed in all of the Fe–Fe pairs at 4.34 Å and in none at 5.13 Å. The spins form alternating (001) layers, 4.3 Å apart.", "This is the lowest state found from eight collinear starts. The list's distances and energies, per Fe, are from rougher runs with fewer k-points, on the structure relaxed from parallel spins. With the full k-points, and relaxed only where that promised a gain, this state lies 17.8 meV per Fe below parallel spins. Relaxing this order promised next to no gain, so its structure is the one to which the parallel start relaxed. The list leaves out further states, from −9.0 up."]}}